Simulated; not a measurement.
{"formula": "La3Ru2Ge7", "space_group": "Cmmm", "property": "relaxed structure and formation energy", "method": {"name": "r²SCAN", "program": "dft", "known_error": "On alloys and other crystals with few anions or none in our tests, it missed measured formation enthalpies by 0.05 eV per atom and volumes by 1.5% on average. Its competing phases and elements may have used any of our builds. Put on one zero, their energies agreed within 0.13 meV per atom in nine of ten, but about one magnetic run in fifty ended in another state."}, "notes": ["A learned potential took the relaxation's first steps, and DFT finished it. No distortion of lower symmetry was looked for, except any that an order of spins or orbitals brings, so the crystal may be unstable against one.", "The hull is built from a list of measured and predicted phases of these elements, in the same method. Most of those were relaxed by a learned potential and then loosely by DFT, which in a few left the potential's cell as it was.", "In our tests the cohesive energies of 22 transition metals missed by 0.4 eV per atom on average, and a compound carries its elements' errors in proportion.", "The states at the Fermi level are averaged over about 0.1 eV.", "A label such as La1 counts that element's sites, in the structure's order.", "The formation energy is relative to double hcp La, hcp Ru and diamond Ge.", "Our list of phases has no other structure of this formula, so none was compared."], "structure": {"cell": {"a": 4.411, "b": 26.036, "c": 4.443}, "sites": [["La", "2a", 0, 0, 0], ["La", "4j", 0, 0.3162, 0.5], ["Ru", "4i", 0, 0.1266, 0], ["Ge", "2c", 0.5, 0, 0.5], ["Ge", "4i", 0, 0.2202, 0], ["Ge", "4i", 0, 0.4132, 0], ["Ge", "4j", 0, 0.0876, 0.5]], "relaxed_in": "r²SCAN", "before_relaxation": {"source": "a calculated one from the Alexandria database", "space_group": "Cmmm", "cell": {"a": 4.424, "b": 26.216, "c": 4.439}, "sites": [["La", "2a", 0, 0, 0], ["La", "4j", 0, 0.3168, 0.5], ["Ru", "4i", 0, 0.1271, 0], ["Ge", "2c", 0.5, 0, 0.5], ["Ge", "4i", 0, 0.2206, 0], ["Ge", "4i", 0, 0.4135, 0], ["Ge", "4j", 0, 0.0868, 0.5]]}}, "values": {"formation_energy_eV_per_atom": -0.664, "energy_above_hull_meV_per_atom": 59, "cohesive_energy_eV_per_atom": 4.96, "band_gap_eV": 0.0, "states_at_fermi_level_per_eV_per_atom": 0.41, "unenhanced_sommerfeld_coefficient_mJ_per_K2_per_mol_of_atoms": 0.98, "density_g_per_cm3": 7.34, "volume_Å3_per_atom": 21.26, "magnetic_order": "none", "dimensions_of_bonding": 3, "is_polar": false, "nearest_neighbours_Å": {"Ru–Ge": 2.44, "La–Ge": 3.13}, "neighbours": {"La1": "12 Ge (4 at 3.13, 4 at 3.16 and 4 at 3.18 Å) and 2 Ru at 3.30 Å", "La2": "10 Ge (4 at 3.27, 4 at 3.34 and 2 at 3.36 Å) and 4 Ru at 3.47 Å", "Ru": "5 Ge at 2.44 Å and 5 La (1 at 3.30 and 4 at 3.47 Å)", "Ge1": "4 La at 3.13 Å", "Ge2": "1 Ru at 2.44 Å, 2 Ge at 2.70 Å and 6 La (4 at 3.27 and 2 at 3.34 Å)", "Ge3 and Ge4": "2 Ru at 2.44 Å (130 to 131° apart), 6 Ge at 3.13 to 3.17 Å and 4 La at 3.16 to 3.36 Å"}, "lowest_mixture_of_other_formulas": [{"formula": "LaRuGe3", "space_group": "I4mm", "share_of_atoms": 0.595, "formation_energy_eV_per_atom": -0.658, "structure_is_from": "the Materials Project"}, {"formula": "La3Ge5", "space_group": "Fdd2", "share_of_atoms": 0.286, "formation_energy_eV_per_atom": -0.855, "structure_is_from": "the Materials Project"}, {"formula": "LaRu2Ge2", "space_group": "I4/mmm", "share_of_atoms": 0.119, "formation_energy_eV_per_atom": -0.738, "structure_is_from": "the Materials Project"}], "energy_above_that_mixture_meV_per_atom": 59}, "notes_on_the_results": {"notes": ["The relaxed crystal is itself among the listed phases, one from Alexandria.", "No lower state came from starting with parallel or opposed spins."]}, "run_times": {"relaxation_and_ground_state": ["The learned potential PET-MAD, first guess at the structure, which DFT may not use (12 atoms): 12 s on 4 vCPUs (AMD EPYC).", "r²SCAN single point, 8 runs (12 atoms): from 18 s (120 k-points, light settings) to 72 s (120 k-points, spin-polarised, light settings) on 4 vCPUs (Intel Xeon), summing to 5.2 min.", "r²SCAN single point, 6 runs: from 9 s (24 atoms, 60 k-points, spin-polarised, light settings) to 54 s (24 atoms, 80 k-points, spin-polarised, light settings) on 16 vCPUs, summing to 2.6 min.", "r²SCAN relaxation (12 atoms, 243 k-points, 5 steps): 27 s on 16 vCPUs (Intel Xeon).", "r²SCAN single point with band energies (12 atoms, 243 k-points, bands at 182 k-points): 19 s on 16 vCPUs (Intel Xeon).", "Together these used 76 vCPU-minutes."]}}